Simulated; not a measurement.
{"formula": "Bi2CdS4", "space_group": "C2/m", "property": "band gap under pressure", "method": {"name": "r²SCAN+rVV10, from cells of slightly less and more volume with the shape and atoms relaxed, at 0 K", "program": "dft", "known_error": "In our tests of r²SCAN on nine mostly stiff crystals without moments, the gap's dE/d ln V was on average 1.0 eV from the measured one and its dE/dP 7 meV per GPa, though a soft crystal's error per GPa can be many times that."}, "notes": ["The slopes leave out spin–orbit coupling, which can change them.", "The remaining notes are on the crystal's structure and ground state.", "Without spin–orbit coupling, the gap in r²SCAN+rVV10 of a compound of Pb, Bi or Po can be far wider than the real one, as it is in PbTe and Bi₂Te₃.", "With spin–orbit coupling a gap in r²SCAN+rVV10 is usually too narrow, so it needn't be nearer the real one than the gap without."], "structure": {"cell": {"a": 13.032, "b": 3.976, "c": 14.695, "beta": 116.31}, "sites": [["Bi", "4i", 0.2157, 0, 0.3683], ["Bi", "4i", 0.3485, 0, 0.1414], ["Cd", "2a", 0, 0, 0], ["Cd", "2c", 0, 0, 0.5], ["S", "4i", 0.0054, 0, 0.1762], ["S", "4i", 0.1761, 0, 0.6828], ["S", "4i", 0.3348, 0, 0.9573], ["S", "4i", 0.3933, 0, 0.5565]], "relaxed_in": "r²SCAN+rVV10", "starting_structure": "a calculated one from the Open Quantum Materials Database"}, "values": {"gap_slope_with_pressure_meV_per_GPa": -47.1, "gap_slope_with_log_volume_eV": 1.9, "least_direct_gap_slope_with_log_volume_eV": 2.17, "hydrostatic_bulk_modulus_GPa": 40.3}, "ground_state": {"method": "r²SCAN+rVV10", "program": "dft", "energy_above_hull_meV_per_atom": 0, "band_gap_eV": 1.62, "band_gap_with_spin_orbit_eV": 1.17, "magnetic_order": "none"}, "notes_on_the_results": {"notes": ["With 2% less and more volume (steps of 0.02 in ln V), and the shape and atoms relaxed, the pressure changes by +0.88 and −0.74 GPa, which is a bulk modulus of 40.3 GPa. Each 1% of volume changes a by 0.30%, b by 0.19% and c by 0.42%, and the angles too.", "The r²SCAN+rVV10 gap changes by −34 meV when squeezed and by +42 meV when stretched, so dE/d ln V is 1.90 eV and dE/dP is −47.1 meV per GPa.", "The least direct gap changes by −45 meV when squeezed and by +42 meV when stretched, so its dE/d ln V is 2.17 eV and its dE/dP is −53.9 meV per GPa."]}, "run_times": {"this_property": ["r²SCAN+rVV10 relaxation in a fixed cell, 9 runs (14 atoms, 144 k-points): from 9 s (3 steps) to 37 s (5 steps) on 16 vCPUs, summing to 3.5 min.", "r²SCAN+rVV10 single point with band energies, 3 runs (14 atoms, 36 k-points, bands at 41 k-points): 9 to 14 s each on 16 vCPUs (Intel Xeon), summing to 33 s.", "Together these used 65 vCPU-minutes."]}}